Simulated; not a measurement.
{"material": "amorphous SiO₂/largely crystalline HfO₂ with an oxide layer of 75% Ga and 25% Al", "family": "dipole layers between amorphous silica and largely crystalline hafnia", "design": {"dopant": "Al", "codopant": "Ga", "share": 75}, "added_cations_1e14_per_cm2": {"Al": 1.81, "Ga": 5.44}, "method": "Learned potentials made this structure. NEP89 quenched the two films, and PET-MAD relaxed them, and then, with every mass set to 25 u, melted the middle of the stack at 5000 K, held it at 3200 K for 4.5 ps, cooled it to 1400 K in 9 ps and then to 100 K, and relaxed it. r²SCAN at 500 eV (PAW, Γ point, dipole correction) then relaxed it for up to 12 steps, towards 0.12 eV/Å. Atoms tagged 0 stayed where the potentials put them, and those tagged 2 moved as one body. The undoped stacks' and crystalline oxides' values were calculated beforehand in the DFT code, with the same PAW files. A threshold shift is the vacuum step of a blank, which is the same stack with a layer of HfO₂, less this stack's.", "check_against_measurements": "This method missed its check: for six elements, differences between mean shifts were 0.32 V off, where 0.25 was allowed and predicting no change gives 0.44. That supports a large change's direction, and not its size. The other quantities are unchecked. Measured with Al alone, in other stacks: +40 mV for each 10¹⁴/cm² (Suarez-Segovia et al., IEEE Electron Device Letters), and +0.12 V for 0.56 nm of its oxide (Zheng et al., IEEE Transactions on Electron Devices, 2022). No measured shift was compared for Ga.", "limits": "There is no silicon channel, gate metal or fixed charge, and the layer was put at the interface by hand. The potentials have no explicit long-range electrostatics. PET-MAD's energies favour large dipoles more than r²SCAN's do, so it probably exaggerates differences between layers. The slab's free faces can set its gap. The melt's height is fixed by an assumed volume for each oxide, which the added thickness mostly repeats.", "note": "This is one small glass. Its step scatters from glass to glass by 0.6 to 1.2 V, depending on the layer, so only the mean of many is a prediction. A state's shares are as the DFT code divides it among the atoms, and another division would give other shares.", "zero_of_the_shifts": "The blank only adds HfO₂ to HfO₂, which should shift nothing, yet its vacuum step lies 0.26 ± 0.05 V from that of the stack with no layer, for an unknown cause. So the zero of these shifts is unsure by about that much, and those from the blank were mostly more negative than the measured ones.", "threshold_shift_of_all_cells_V": {"mean": 0.098, "standard_error": 0.073, "cells": 128, "mean_from_the_stack_with_no_layer": 0.363}, "r2SCAN": {"vacuum_step_hafnia_less_silica_eV": -0.86, "slab_gap_eV": 3.845, "highest_filled_state_shares": {"O": 0.94, "Si": 0.01, "Hf": 0.01, "Ga": 0.03, "Al": 0.02}, "lowest_empty_state_shares": {"O": 0.56, "Si": 0.05, "Hf": 0.13, "Ga": 0.25, "Al": 0.01}, "threshold_shift_V": -1.068, "largest_force_left_eV_per_angstrom": 0.064, "dopants": {"Al": {"effective_coordination_number": 3.94, "oxygen_bond_angstrom": 1.749, "share_of_its_oxygens_on_Si": 0.75, "share_of_its_oxygens_on_Hf": 0.12}, "Ga": {"effective_coordination_number": 4.24, "oxygen_bond_angstrom": 1.904, "share_of_its_oxygens_on_Si": 0.35, "share_of_its_oxygens_on_Hf": 0.65}}, "Si_O_Si_bridges": 40, "oxygens_on_one_Si": 15, "O_O_bonds": 0}, "structure_from_the_learned_potentials": {"cell_angstrom": [10.5, 10.5, 28.0], "elements": "O O O O Si O O Si Si Si O O Si O O O O Si Si O O O O O Si Si O Si O O O O O Si Si Si O Si Si Si Si O O O O O O Si O O O O O O O O O O Si Si Si O O Si O O Si O O O Si O O O O O Hf O O Hf O O O O Hf O O O O O O O Hf O Hf O Hf O O Hf O O Hf Hf Hf Hf O Hf Hf O O Hf O O Hf O O O O O O Hf Hf O Hf O O O O O Hf Hf Hf O O Hf O Hf O O Hf O O O O O Ga Ga Al O Ga Ga Al O O Ga O O O O O O Ga O", "tags": "10110100000110001001000101100101011111111000110110010101111011101001000121111222212212211111221112221112111221121212212121112112121222221221122211111111111111111111", "positions_angstrom": [[0.08, 5.609, 10.415], [8.428, 9.501, 7.167], [1.403, 2.52, 9.199], [0.567, 7.82, 19.236], [6.46, 1.243, 5.691], [6.293, 5.786, 13.48], [7.334, 5.438, 5.408], [0.918, 10.482, 6.205], [5.293, 10.36, 7.936], [8.407, 6.592, 5.866], [3.147, 2.494, 5.774], [8.563, 5.038, 12.356], [6.307, 8.59, 10.582], [2.041, 4.934, 5.744], [6.105, 4.55, 7.658], [6.341, 0.931, 7.283], [5.394, 10.002, 9.74], [0.314, 2.493, 8.018], [7.405, 8.448, 7.863], [1.48, 10.399, 9.823], [0.814, 1.424, 6.928], [8.409, 8.034, 5.036], [5.873, 8.886, 7.474], [4.645, 5.169, 9.898], [0.693, 5.272, 6.612], [4.458, 0.38, 10.921], [5.467, 1.399, 11.629], [3.574, 0.929, 5.819], [9.287, 2.164, 8.411], [5.49, 2.807, 9.386], [3.861, 0.274, 7.295], [2.776, 7.408, 14.825], [2.281, 0.068, 5.307], [0.415, 9.514, 8.984], [0.071, 0.055, 14.339], [10.174, 5.316, 12.008], [5.75, 4.207, 19.1], [1.028, 6.558, 9.46], [9.069, 1.272, 9.783], [7.126, 4.487, 12.889], [1.782, 8.436, 15.552], [7.872, 6.982, 7.358], [10.147, 10.115, 5.257], [5.003, 0.852, 5.021], [6.994, 8.914, 11.952], [2.535, 6.676, 10.066], [0.218, 3.897, 7.277], [6.332, 2.4, 10.698], [3.644, 1.154, 9.757], [9.927, 5.966, 5.841], [1.153, 6.205, 7.84], [5.047, 7.606, 10.586], [7.592, 0.254, 5.031], [1.545, 9.79, 14.66], [3.555, 4.084, 7.785], [7.526, 1.458, 10.175], [3.82, 6.087, 12.337], [6.588, 3.696, 11.593], [2.089, 1.363, 10.08], [6.264, 4.364, 6.026], [3.971, 6.369, 10.762], [9.515, 10.269, 9.342], [0.332, 8.02, 9.527], [4.898, 4.13, 8.698], [6.787, 10.004, 14.466], [6.743, 2.852, 5.576], [3.355, 4.049, 6.159], [9.918, 1.755, 11.038], [0.94, 9.397, 7.409], [4.732, 4.597, 5.471], [8.635, 9.6, 5.558], [7.428, 8.351, 9.462], [4.5, 9.592, 21.164], [5.582, 2.463, 16.851], [0.624, 0.993, 19.069], [6.139, 5.273, 16.989], [7.275, 5.895, 15.442], [7.269, 0.846, 22.923], [1.971, 9.591, 20.957], [0.729, 2.593, 22.546], [7.268, 7.849, 22.935], [0.423, 4.004, 12.511], [7.268, 4.342, 22.93], [4.825, 4.347, 22.972], [7.003, 2.586, 18.791], [4.825, 7.841, 22.974], [4.504, 2.595, 21.158], [8.293, 7.889, 19.36], [8.333, 0.78, 19.192], [8.375, 4.433, 19.234], [3.107, 4.377, 19.282], [2.437, 8.832, 17.021], [5.974, 2.593, 22.552], [9.747, 9.592, 21.166], [4.306, 6.279, 14.263], [8.25, 6.355, 17.318], [9.686, 4.414, 17.545], [4.827, 0.845, 22.974], [7.22, 6.102, 20.974], [5.972, 9.592, 22.555], [8.199, 7.533, 14.487], [3.082, 7.974, 19.347], [9.697, 1.098, 17.527], [0.723, 6.093, 22.548], [1.733, 2.679, 18.836], [1.593, 9.616, 18.894], [6.924, 3.587, 14.28], [3.386, 7.843, 21.443], [5.968, 6.094, 22.555], [0.598, 4.375, 19.124], [7.768, 9.218, 17.161], [8.633, 7.845, 21.457], [0.112, 6.583, 12.902], [7.218, 9.594, 20.97], [6.923, 6.006, 18.831], [4.503, 6.095, 21.155], [10.081, 4.347, 22.977], [8.352, 2.711, 17.336], [2.022, 7.846, 22.921], [5.845, 0.916, 18.985], [9.749, 6.097, 21.162], [1.788, 6.117, 18.871], [6.826, 9.558, 18.875], [3.134, 0.625, 19.156], [3.389, 4.344, 21.44], [10.446, 9.668, 17.649], [5.031, 9.704, 17.238], [1.975, 2.596, 20.957], [4.037, 1.694, 14.347], [2.022, 4.34, 22.914], [4.367, 4.317, 17.535], [3.39, 0.843, 21.441], [8.636, 4.345, 21.455], [10.082, 0.845, 22.975], [9.751, 2.597, 21.163], [0.727, 9.591, 22.547], [0.328, 6.119, 17.444], [8.639, 0.844, 21.452], [2.022, 0.841, 22.911], [0.379, 2.776, 17.235], [9.65, 7.852, 17.76], [1.972, 6.1, 20.962], [10.08, 7.841, 22.979], [7.224, 2.599, 20.968], [3.424, 6.181, 17.491], [5.609, 7.399, 15.496], [4.409, 1.062, 17.773], [6.312, 9.135, 15.9], [7.903, 9.091, 13.509], [9.839, 0.684, 15.6], [9.903, 6.695, 14.537], [4.115, 7.96, 17.766], [0.505, 2.358, 12.208], [9.206, 5.145, 15.396], [4.298, 4.534, 15.26], [2.841, 0.953, 13.259], [2.136, 1.939, 11.599], [0.894, 1.275, 13.551], [9.544, 9.754, 13.405], [3.585, 10.183, 12.059], [0.242, 7.871, 15.695], [5.766, 7.712, 18.711], [5.27, 2.858, 14.977], [3.204, 2.57, 17.442]]}, "structure_after_r2SCAN": {"cell_angstrom": [10.5, 10.5, 28.0], "elements": "O O O O Si O O Si Si Si O O Si O O O O Si Si O O O O O Si Si O Si O O O O O Si Si Si O Si Si Si Si O O O O O O Si O O O O O O O O O O Si Si Si O O Si O O Si O O O Si O O O O O Hf O O Hf O O O O Hf O O O O O O O Hf O Hf O Hf O O Hf O O Hf Hf Hf Hf O Hf Hf O O Hf O O Hf O O O O O O Hf Hf O Hf O O O O O Hf Hf Hf O O Hf O Hf O O Hf O O O O O Ga Ga Al O Ga Ga Al O O Ga O O O O O O Ga O", "tags": "10110100000110001001000101100101011111111000110110010101111011101001000121111222212212211111221112221112111221121212212121112112121222221221122211111111111111111111", "positions_angstrom": [[0.018, 5.565, 10.247], [8.428, 9.501, 7.167], [1.413, 2.507, 9.188], [0.568, 7.964, 18.89], [6.46, 1.243, 5.691], [6.384, 5.68, 13.432], [7.334, 5.438, 5.408], [0.918, 10.482, 6.205], [5.293, 10.36, 7.936], [8.407, 6.592, 5.866], [3.147, 2.494, 5.774], [8.645, 4.904, 12.273], [6.248, 8.638, 10.489], [2.041, 4.934, 5.744], [6.105, 4.55, 7.658], [6.341, 0.931, 7.283], [5.414, 10.047, 9.711], [0.314, 2.493, 8.018], [7.405, 8.448, 7.863], [1.505, 10.378, 9.812], [0.814, 1.424, 6.928], [8.409, 8.034, 5.036], [5.873, 8.886, 7.474], [4.617, 5.17, 9.873], [0.693, 5.272, 6.612], [4.483, 0.439, 10.918], [5.464, 1.501, 11.599], [3.574, 0.929, 5.819], [9.287, 2.164, 8.411], [5.473, 2.769, 9.308], [3.861, 0.274, 7.295], [2.739, 7.504, 14.502], [2.281, 0.068, 5.307], [0.412, 9.523, 8.985], [0.017, 0.22, 14.062], [10.186, 5.344, 11.855], [5.739, 4.375, 18.743], [0.998, 6.574, 9.423], [9.083, 1.31, 9.8], [7.175, 4.38, 12.758], [1.791, 8.581, 15.2], [7.872, 6.982, 7.358], [10.147, 10.115, 5.257], [5.003, 0.852, 5.021], [6.866, 9.029, 11.865], [2.494, 6.7, 10.049], [0.218, 3.897, 7.277], [6.35, 2.44, 10.62], [3.658, 1.151, 9.725], [9.927, 5.966, 5.841], [1.153, 6.205, 7.84], [5.003, 7.641, 10.442], [7.592, 0.254, 5.031], [1.571, 9.941, 14.262], [3.555, 4.084, 7.785], [7.528, 1.444, 10.167], [3.88, 6.112, 12.244], [6.635, 3.835, 11.327], [2.109, 1.342, 10.052], [6.264, 4.364, 6.026], [3.954, 6.404, 10.673], [9.534, 10.303, 9.375], [0.294, 8.026, 9.511], [4.898, 4.13, 8.698], [6.836, 10.354, 14.209], [6.743, 2.852, 5.576], [3.355, 4.049, 6.159], [9.918, 1.894, 11.023], [0.94, 9.397, 7.409], [4.732, 4.597, 5.471], [8.635, 9.6, 5.558], [7.437, 8.356, 9.456], [4.477, 9.759, 20.798], [5.607, 2.597, 16.604], [0.609, 1.173, 18.737], [6.086, 5.511, 16.624], [7.299, 6.283, 15.21], [7.246, 1.012, 22.558], [1.948, 9.757, 20.592], [0.706, 2.759, 22.18], [7.246, 8.015, 22.569], [0.634, 4.179, 12.384], [7.246, 4.508, 22.564], [4.802, 4.513, 22.606], [6.975, 2.733, 18.429], [4.802, 8.007, 22.609], [4.481, 2.761, 20.793], [8.281, 8.081, 19.016], [8.309, 0.946, 18.829], [8.353, 4.593, 18.883], [3.082, 4.561, 18.903], [2.428, 9.015, 16.652], [5.951, 2.76, 22.187], [9.724, 9.758, 20.801], [4.299, 6.314, 14.136], [8.266, 6.507, 17.057], [9.673, 4.579, 17.201], [4.804, 1.012, 22.609], [7.197, 6.268, 20.609], [5.949, 9.759, 22.19], [8.212, 7.832, 14.212], [3.072, 8.128, 18.966], [9.675, 1.266, 17.223], [0.701, 6.26, 22.183], [1.709, 2.849, 18.471], [1.587, 9.784, 18.552], [6.852, 3.238, 13.867], [3.363, 8.009, 21.078], [5.945, 6.26, 22.19], [0.571, 4.552, 18.754], [7.726, 9.359, 16.821], [8.61, 8.011, 21.091], [0.026, 6.739, 12.585], [7.196, 9.761, 20.605], [6.889, 6.154, 18.512], [4.48, 6.261, 20.79], [10.058, 4.513, 22.611], [8.346, 2.886, 16.992], [1.999, 8.013, 22.556], [5.816, 1.056, 18.684], [9.726, 6.263, 20.797], [1.783, 6.279, 18.491], [6.794, 9.709, 18.538], [3.111, 0.78, 18.811], [3.366, 4.511, 21.075], [10.431, 9.835, 17.364], [4.998, 9.878, 16.91], [1.952, 2.762, 20.592], [3.97, 1.572, 14.366], [1.999, 4.506, 22.549], [4.362, 4.456, 17.18], [3.368, 1.01, 21.075], [8.614, 4.512, 21.09], [10.059, 1.011, 22.609], [9.728, 2.763, 20.797], [0.704, 9.757, 22.182], [0.343, 6.292, 17.05], [8.616, 1.011, 21.087], [1.999, 1.007, 22.546], [0.365, 2.932, 16.867], [9.654, 8.025, 17.45], [1.95, 6.266, 20.596], [10.057, 8.008, 22.613], [7.201, 2.765, 20.603], [3.429, 6.344, 17.071], [5.581, 7.657, 15.152], [4.39, 1.21, 17.447], [6.272, 9.408, 15.563], [7.906, 9.374, 13.265], [9.723, 0.675, 15.345], [9.887, 6.905, 14.228], [4.115, 8.119, 17.396], [0.574, 2.52, 12.124], [9.153, 5.367, 15.057], [4.256, 4.502, 14.98], [2.77, 0.85, 13.258], [2.156, 1.901, 11.572], [0.833, 1.533, 13.533], [9.559, 9.959, 13.032], [3.636, 10.178, 12.02], [0.228, 8.109, 15.344], [5.743, 7.864, 18.37], [5.256, 2.801, 14.706], [3.2, 2.713, 17.116]]}, "run_times": ["melt and quench of 2 cells with the learned potential PET-MAD, 64 runs (164 atoms): 2,758 to 4,999 s each on 4 vCPUs (AMD EPYC, Intel Xeon).", "r²SCAN relaxation, 128 runs (164 atoms): 114 to 558 s each on 16 vCPUs (AMD EPYC, Intel Xeon).", "HSE06 single point, 4 runs (164 atoms): 427 to 525 s each on 16 vCPUs (AMD EPYC)."]}